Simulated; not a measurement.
{"formula": "Al0.25Sc0.75B2", "space_group": "P6/mmm", "property": "random alloy", "of": {"alloy": "Al1-xScxB2", "x": 0.75}, "method": {"name": "r²SCAN on a special quasirandom cell of 60 atoms, at 0 K and without the entropy of mixing", "program": "The DFT code, and icet 4.0 for the arrangement", "known_error": "We have no test on such alloys, and in our tests on eight alloys of two metals, the mixing energy missed the measured or fitted one by 17 meV per atom on average, and by 48 in Cu–Au."}, "notes": ["Neither end member was found to have moments, and the cell was calculated without spin.", "The distances are means over each shared site's 12 nearest atoms."], "values": {"mixing_energy_meV_per_atom": -2.6, "interaction_parameter_eV_per_shared_site": -0.041, "formation_energy_eV_per_atom": -0.691, "density_g_per_cm3": 3.56, "volume_Å3_per_atom": 9.64, "volume_above_vegards_law_percent": 0.1, "mean_nearest_neighbour_distances_Å": {"Al–B": 2.49, "Sc–B": 2.5}}, "structure": {"cell": {"a": 3.1, "c": 3.475}, "sites": [[{"Al": 0.25, "Sc": 0.75}, "1a", 0, 0, 0], ["B", "2d", "1/3", "2/3", 0.5]], "relaxed_in": "r²SCAN", "starting_structure": "one between the relaxed AlB2 and ScB2, both begun in the structure of AlB2, which is a calculated one from the Materials Project"}, "ground_state": {"method": "r²SCAN", "program": "dft", "energy_above_hull_meV_per_atom": 55}, "notes_on_the_results": {"notes": ["Among measured and predicted phases the hull is of Sc2AlB6 (Pbam) and ScB2 (P6/mmm), and lies 58 meV per atom below the end members in this structure, from which the mixing energy is taken.", "The mixing energy takes the end members on the cell's own k-points, and would be −2.4 meV per atom with them on their usual meshes. In our tests on small cells of metals, the k-points left errors of up to 4 meV per atom in the mixing energy.", "The structure is the supercell's average, in AlB2's symmetry, and the atoms lie up to 0.07 Å from its sites. A learned potential took the relaxation's first steps, and DFT finished it.", "The formation energy is relative to fcc Al, hcp Sc (ferromagnetic in r²SCAN, unlike the real metal; the moments lower that metal by about 40 meV per Sc atom) and α-rhombohedral B."]}, "run_times": {"this_property": ["r²SCAN single point, 3 runs (3 atoms): from 3 s (1,584 k-points, spin-polarised, light settings) to 5 s (448 k-points, spin-polarised) on 4 vCPUs (Intel Xeon), summing to 12 s.", "r²SCAN relaxation, 2 runs (3 atoms): 5 s (1,764 k-points, 5 steps) and 16 s (9,680 k-points, 7 steps) on 4 vCPUs.", "r²SCAN single point with band energies (3 atoms, 2,028 k-points, bands at 580 k-points): 11 s on 4 vCPUs (AMD EPYC 7R43).", "The learned potential PET-MAD, first guess at the structure, which DFT may not use (3 atoms): 12 s on 4 vCPUs (Intel Xeon).", "r²SCAN single point, 7 runs (3 atoms): from 5 s (1,210 k-points, light settings) to 35 s (3,600 k-points) on 4 vCPUs (AMD EPYC), summing to 86 s.", "r²SCAN single point (60 atoms, 180 k-points): 2.1 min on 16 vCPUs (AMD EPYC).", "r²SCAN relaxation, 4 runs (3 atoms): from 6 s (648 k-points, 2 steps) to 14 s (8,379 k-points, 4 steps) on 4 vCPUs (AMD EPYC), summing to 37 s.", "r²SCAN relaxation (60 atoms, 80 k-points, 5 steps): 92 s on 16 vCPUs (AMD EPYC).", "r²SCAN single point with band energies (3 atoms, 1,617 k-points, bands at 500 k-points): 7 s on 4 vCPUs (AMD EPYC).", "The learned potential PET-MAD, relaxations of the shaken end members, with the choice of their supercell (60 atoms): 28 s on 4 vCPUs (Intel Xeon).", "icet and the learned potential PET-MAD, search for a special quasirandom structure, and its relaxation to start DFT from (60 atoms): 33 s on 4 vCPUs (Intel Xeon).", "Together these used 75 vCPU-minutes.", "Its runs, timed or not, include those on its pure end members."]}}